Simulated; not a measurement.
{"formula": "Ca3Ga2P4", "space_group": "C2/c", "property": "Seebeck coefficient against doping and temperature", "of": {"carriers": "electrons"}, "method": {"name": "Boltzmann equation at a constant relaxation time, on HSE06's bands with spin–orbit coupling, as our own script fitted them to its levels and r²SCAN's", "program": "The DFT code and BoltzTraP2 26.3.1"}, "notes": ["BoltzTraP2 interpolated the bands from 374 k-points that symmetry leaves distinct, and misses further points near the edges by about 3 meV.", "Each mass is that of one parabolic band with as many electrons and the same conductivity or Seebeck coefficient.", "The values without an axis are for grains of all orientations side by side. In so low a symmetry the axes are the conductivity's principal ones, which are found anew at each doping and temperature.", "While one sign of carrier conducts, the coefficient depends on how the relaxation time changes with energy, and not on its length. The second set of values has scattering in proportion to the density of states, which in doped crystals missed measurements by more, nearly always falling short, and sometimes had the wrong sign.", "The highest power factor is sought among the dopings of 10¹⁷ to 10²¹ per cm³ that give the coefficient the carriers' own sign, and leave the Fermi level within 0.5 eV of the gap.", "Doping only moves the Fermi level in the static crystal's bands, which is crude at 10²¹ per cm³. Phonon drag and polarons are left out, and whether the crystal can be so doped or so heated isn't calculated.", "The remaining notes are on the crystal's structure and ground state.", "The gap in r²SCAN is typically 20 to 30% too narrow, by our tests."], "caution": "Some of these results are doubtful; see the notes after them.", "structure": {"cell": {"a": 12.619, "b": 9.851, "c": 6.454, "beta": 91.02}, "sites": [["Ca", "4e", 0, 0.1004, 0.25], ["Ca", "8f", 0.1215, 0.3728, 0.9759], ["Ga", "8f", 0.2026, 0.1213, 0.5918], ["P", "8f", 0.1141, 0.3279, 0.4785], ["P", "8f", 0.1539, 0.088, 0.9382]], "relaxed_in": "r²SCAN", "starting_structure": "a calculated one from the Materials Project"}, "values": {"net_doping_per_cm3": [1e+18, 1e+19, 1e+20, 1e+21], "seebeck_coefficient_microvolt_per_K": {"300 K": [-489, -300, -170, -93], "600 K": [-678, -481, -296, -140], "900 K": [-749, -551, -356, -173]}, "seebeck_coefficient_with_scattering_by_density_of_states_microvolt_per_K": {"300 K": [-388, -196, -36, -15], "600 K": [-528, -332, -147, -43], "900 K": [-619, -422, -230, -87]}, "seebeck_coefficient_by_axis_microvolt_per_K": {"best conducting": {"300 K": [-476, -286, -148, -95], "600 K": [-686, -489, -303, -139], "900 K": [-750, -552, -357, -171]}, "second": {"300 K": [-500, -311, -181, -81], "600 K": [-656, -459, -277, -135], "900 K": [-738, -541, -347, -172]}, "third": {"300 K": [-495, -308, -185, -104], "600 K": [-693, -497, -311, -149], "900 K": [-758, -560, -364, -177]}}, "conductivity_over_relaxation_time_1e18_per_ohm_m_s": {"300 K": [0.049, 0.48, 3.8, 25], "600 K": [0.029, 0.29, 2.7, 21], "900 K": [0.022, 0.22, 2.1, 18]}, "conductivity_over_relaxation_time_by_axis_1e18_per_ohm_m_s": {"best conducting": {"300 K": [0.061, 0.58, 4.4, 32], "600 K": [0.034, 0.34, 3.2, 26], "900 K": [0.026, 0.26, 2.6, 22]}, "second": {"300 K": [0.052, 0.51, 4.3, 22], "600 K": [0.03, 0.3, 2.8, 19], "900 K": [0.021, 0.21, 2.0, 17]}, "third": {"300 K": [0.035, 0.34, 2.8, 22], "600 K": [0.023, 0.23, 2.2, 19], "900 K": [0.019, 0.19, 1.8, 16]}}, "undoped_seebeck_coefficient_microvolt_per_K": {"900 K": 416}, "undoped_seebeck_coefficient_with_scattering_by_density_of_states_microvolt_per_K": {"900 K": 876}, "undoped_seebeck_coefficient_by_axis_microvolt_per_K": {"best conducting": {"900 K": 656}, "second": {"900 K": 115}, "third": {"900 K": 292}}, "undoped_conductivity_over_relaxation_time_1e18_per_ohm_m_s": {"900 K": 0.00019}, "undoped_conductivity_over_relaxation_time_by_axis_1e18_per_ohm_m_s": {"best conducting": {"900 K": 0.00026}, "second": {"900 K": 0.00015}, "third": {"900 K": 0.00015}}, "undoped_carriers_of_each_sign_per_cm3": {"900 K": 2300000000000000.0}, "fermi_level_above_the_conduction_band_bottom_eV": {"300 K": [-0.08, -0.01, 0.07, 0.17], "600 K": [-0.25, -0.13, -0.01, 0.14], "900 K": [-0.46, -0.28, -0.1, 0.11]}, "conductivity_mass_in_electron_masses": {"300 K": [0.57, 0.59, 0.73, 1.1], "600 K": [0.96, 0.97, 1.0, 1.3], "900 K": [1.3, 1.3, 1.3, 1.5]}, "seebeck_mass_in_electron_masses": {"300 K": [0.97, 1.0, 1.6, 3.3], "600 K": [2.1, 2.1, 2.3, 2.8], "900 K": [2.4, 2.4, 2.4, 2.5]}, "highest_power_factor_over_relaxation_time_1e10_W_per_m_K2_s": {"300 K": 23, "600 K": 43, "900 K": 55}, "doping_at_that_power_factor_per_cm3": {"300 K": 7e+20, "600 K": 8e+20, "900 K": 1e+21}, "seebeck_coefficient_at_that_power_factor_microvolt_per_K": {"300 K": -113, "600 K": -159, "900 K": -176}, "gap_of_these_bands_eV": 1.68}, "ground_state": {"method": "r²SCAN", "program": "dft", "energy_above_hull_meV_per_atom": 0, "magnetic_order": "none"}, "notes_on_the_results": {"notes": ["The bands are r²SCAN's, corrected by a fit to HSE06's own levels at 35 k-points. Near the edges the fit misses a point that is left out of it by about 6 meV, on average.", "The bands have a gap of 1.68 eV, against a gap of 1.31 eV in r²SCAN with spin–orbit coupling.", "Within 0.3 eV of their bottom, the conduction bands have minima at a point near k = (0.37, 0, −0.02) (2 valleys), at a point near k = (0.21, 0, 0.03) (2 valleys, 0.10 eV higher), at a point near k = (0.5, 0, −0.42) (2 valleys, 0.12 eV higher) and at a point near k = (0.29, 0, −0.02) (2 valleys, 0.22 eV higher). Here k is in the reciprocal axes of the conventional cell. Valleys with a barrier of under 15 meV between them count as one.", "The undoped values hang on the gap, and the coefficient above all on the assumption that electrons and holes have the same relaxation time. At 900 K they hold only for a perfect crystal, since a real one's defects can outnumber so few carriers. At 900 K the coefficient can be tens of μV/K off, since the sums count no state over 18 kT from the Fermi level. At 300 and 600 K the gap is too wide for the sums to give them."], "on_the_method": {"known_error": "In our only tests with gaps over 1 eV in r²SCAN, on three oxides and TiCoSb, whose gaps reach 2.2 eV, it fell short of all 14 measured coefficients, typically by a third."}}, "run_times": {"this_property": ["r²SCAN+SOC single point with band energies, 10 runs (18 atoms, 24 k-points): from 13 s (bands at 4 k-points) to 70 s (bands at 70 k-points) on 16 vCPUs (AMD EPYC), summing to 7.9 min.", "Gaussian-process model of a hybrid's correction to the bands, 3 runs: 2 s each on 4 vCPUs (Intel Xeon), summing to 6 s.", "HSE06+SOC single point with band energies, 2 runs (18 atoms, 8 k-points, light settings): 3.5 min (bands at 12 k-points) and 5.6 min (bands at 18 k-points) on 16 vCPUs (AMD EPYC).", "BoltzTraP2, band interpolation and Boltzmann transport (18 atoms, 11 bands, 374 irreducible k-points): 3 s on 4 vCPUs (Intel Xeon).", "BoltzTraP2, band interpolation and search for valleys (18 atoms, 11 bands, 374 irreducible k-points): 2 s on 4 vCPUs (Intel Xeon).", "Together these used 4.5 vCPU-hours."]}}